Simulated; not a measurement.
{"material": "amorphous SiO₂/largely crystalline HfO₂ with an oxide layer of 75% Be and 25% Y", "family": "dipole layers between amorphous silica and largely crystalline hafnia", "design": {"dopant": "Be", "codopant": "Y", "share": 25}, "added_cations_1e14_per_cm2": {"Be": 5.44, "Y": 1.81}, "method": "Learned potentials made this structure. NEP89 quenched the two films, and PET-MAD relaxed them, and then, with every mass set to 25 u, melted the middle of the stack at 5000 K, held it at 3200 K for 4.5 ps, cooled it to 1400 K in 9 ps and then to 100 K, and relaxed it. r²SCAN at 500 eV (PAW, Γ point, dipole correction) then relaxed it for up to 12 steps, towards 0.12 eV/Å. Atoms tagged 0 stayed where the potentials put them, and those tagged 2 moved as one body. The undoped stacks' and crystalline oxides' values were calculated beforehand in the DFT code, with the same PAW files. A threshold shift is the vacuum step of a blank, which is the same stack with a layer of HfO₂, less this stack's.", "check_against_measurements": "This method missed its check: for six elements, differences between mean shifts were 0.32 V off, where 0.25 was allowed and predicting no change gives 0.44. That supports a large change's direction, and not its size. The other quantities are unchecked. No measured shift was compared for Be. Measured with Y alone, in other stacks: −0.14 V for 0.1 nm of its oxide, and −0.22 V for 0.7 nm (Zheng et al., IEEE Transactions on Electron Devices, 2022).", "limits": "There is no silicon channel, gate metal or fixed charge, and the layer was put at the interface by hand. The potentials have no explicit long-range electrostatics. PET-MAD's energies favour large dipoles more than r²SCAN's do, so it probably exaggerates differences between layers. The slab's free faces can set its gap. The melt's height is fixed by an assumed volume for each oxide, which the added thickness mostly repeats.", "note": "This is one small glass. Its step scatters from glass to glass by 0.6 to 1.2 V, depending on the layer, so only the mean of many is a prediction. A state's shares are as the DFT code divides it among the atoms, and another division would give other shares.", "zero_of_the_shifts": "The blank only adds HfO₂ to HfO₂, which should shift nothing, yet its vacuum step lies 0.26 ± 0.05 V from that of the stack with no layer, for an unknown cause. So the zero of these shifts is unsure by about that much, and those from the blank were mostly more negative than the measured ones. This layer's mean shift is negative from the blank and positive from the stack with no layer, so the calculation doesn't show which way it moves a threshold.", "threshold_shift_of_all_cells_V": {"mean": -0.084, "standard_error": 0.073, "cells": 128, "mean_from_the_stack_with_no_layer": 0.18}, "r2SCAN": {"vacuum_step_hafnia_less_silica_eV": -0.402, "slab_gap_eV": 3.968, "highest_filled_state_shares": {"O": 0.94, "Si": 0.0, "Hf": 0.06, "Y": 0.0, "Be": 0.0}, "lowest_empty_state_shares": {"O": 0.41, "Si": 0.0, "Hf": 0.59, "Y": 0.0, "Be": 0.0}, "threshold_shift_V": -1.243, "largest_force_left_eV_per_angstrom": 0.096, "dopants": {"Be": {"effective_coordination_number": 2.97, "oxygen_bond_angstrom": 1.543, "share_of_its_oxygens_on_Si": 0.19, "share_of_its_oxygens_on_Hf": 0.81}, "Y": {"effective_coordination_number": 5.61, "oxygen_bond_angstrom": 2.291, "share_of_its_oxygens_on_Si": 0.33, "share_of_its_oxygens_on_Hf": 0.67}}, "Si_O_Si_bridges": 46, "oxygens_on_one_Si": 4, "O_O_bonds": 0}, "structure_from_the_learned_potentials": {"cell_angstrom": [10.5, 10.5, 28.0], "elements": "O O O O O O Si Si Si O O O Si O Si Si Si Si O O O O O Si O O O Si O O Si O O O Si O O O Si O O Si O O O O O Si Si O Si O O O O O Si O O Si O Si O Si Si Si O O Si O O O O Hf Hf O Hf Hf O O Hf O O O Hf O O O O O O O Hf O Hf O O O O O Hf Hf O O O Hf Hf Hf O Hf O Hf O O O Hf O Hf O O O O O Hf O O O O O Hf O O Hf O Hf O O O Hf O O Hf Hf O Y O O Be Be O O O O O O O Be Y Be Be Be", "tags": "11001100000011010001100001110101101101101100000100001011100001010101011112222112122221212122212121222122211211112112121221211112221211111111221211111111111111111", "positions_angstrom": [[0.653, 5.384, 12.335], [2.937, 5.578, 10.752], [2.245, 6.961, 5.993], [9.739, 0.756, 5.206], [0.198, 1.137, 10.866], [6.283, 10.219, 10.497], [4.377, 3.445, 6.774], [8.325, 4.834, 6.555], [2.793, 5.748, 6.921], [3.972, 4.904, 6.142], [1.731, 2.239, 8.844], [9.006, 8.667, 5.534], [6.131, 1.67, 13.179], [4.492, 8.134, 13.33], [6.05, 4.673, 8.782], [7.61, 0.375, 11.088], [5.438, 9.182, 6.61], [8.047, 7.608, 6.331], [8.058, 1.578, 6.977], [2.522, 2.057, 11.37], [3.981, 7.908, 10.604], [2.16, 9.079, 7.744], [0.265, 2.458, 6.783], [9.608, 6.411, 8.566], [4.755, 3.789, 8.334], [6.985, 4.061, 9.928], [2.226, 7.428, 12.521], [10.36, 10.062, 11.141], [3.973, 8.956, 5.935], [8.841, 4.139, 11.794], [6.451, 1.424, 6.855], [7.982, 1.857, 10.598], [6.016, 1.818, 14.735], [10.213, 9.863, 7.413], [10.145, 4.825, 11.152], [0.535, 3.706, 10.444], [1.187, 9.284, 5.336], [5.429, 5.977, 9.542], [3.566, 0.818, 11.434], [9.506, 5.06, 7.667], [9.641, 5.98, 10.13], [2.246, 5.83, 12.215], [5.422, 9.258, 8.254], [1.712, 4.614, 7.393], [3.032, 2.526, 6.66], [6.487, 8.022, 6.204], [5.645, 2.652, 6.143], [3.907, 6.502, 9.76], [9.346, 2.083, 6.117], [3.34, 6.514, 8.234], [2.411, 8.58, 6.208], [6.914, 4.845, 7.401], [7.312, 0.532, 12.725], [8.411, 7.38, 7.94], [0.67, 9.316, 9.938], [8.773, 9.851, 10.75], [1.239, 2.259, 10.378], [0.404, 7.352, 8.337], [8.251, 6.157, 5.618], [1.647, 2.975, 7.415], [6.047, 0.08, 6.051], [3.473, 8.397, 12.091], [5.942, 1.275, 8.388], [7.584, 3.306, 11.203], [10.173, 9.781, 5.792], [5.347, 0.036, 9.23], [8.738, 3.546, 5.633], [3.954, 0.494, 9.887], [0.667, 8.96, 8.357], [6.588, 3.067, 12.45], [2.969, 9.927, 12.024], [5.865, 4.43, 19.164], [1.577, 3.258, 14.356], [2.058, 4.466, 21.261], [9.055, 4.46, 21.268], [0.306, 0.325, 20.97], [0.311, 7.05, 22.363], [7.682, 7.582, 18.66], [3.555, 5.769, 17.27], [7.309, 5.576, 20.983], [8.611, 0.107, 17.488], [7.309, 0.326, 20.977], [5.56, 5.906, 22.794], [0.29, 3.047, 20.779], [3.807, 1.797, 22.362], [4.106, 8.534, 16.62], [2.056, 0.657, 22.78], [4.046, 1.031, 16.88], [5.554, 3.094, 22.747], [2.257, 9.656, 19.13], [2.066, 8.35, 22.726], [3.825, 8.299, 20.774], [0.302, 1.798, 22.362], [9.568, 6.952, 18.496], [3.816, 7.052, 22.362], [8.84, 4.79, 14.715], [9.061, 8.347, 22.74], [5.554, 6.078, 15.379], [2.062, 5.91, 22.786], [2.049, 3.097, 22.729], [5.561, 9.712, 21.258], [0.489, 8.254, 18.686], [9.057, 0.652, 22.787], [3.81, 0.326, 20.968], [5.566, 8.348, 22.737], [7.052, 2.807, 18.598], [5.545, 10.101, 16.612], [5.56, 4.461, 21.27], [6.229, 9.551, 14.848], [3.738, 1.065, 18.909], [1.783, 4.462, 19.116], [5.554, 5.409, 17.437], [5.552, 0.652, 22.785], [9.498, 10.431, 15.729], [1.976, 1.94, 18.225], [7.305, 1.798, 22.37], [7.239, 8.999, 17.362], [9.056, 9.711, 21.26], [0.664, 8.694, 16.677], [9.064, 5.904, 22.791], [3.815, 3.048, 20.781], [5.6, 7.085, 18.756], [3.813, 5.574, 20.978], [2.277, 2.13, 16.193], [5.473, 1.842, 19.224], [6.167, 3.552, 16.813], [8.982, 4.183, 19.148], [9.048, 3.095, 22.745], [7.303, 3.045, 20.784], [2.059, 9.716, 21.254], [9.181, 9.452, 19.085], [0.307, 5.573, 20.977], [3.849, 8.107, 18.6], [0.531, 3.547, 16.681], [0.163, 3.221, 18.678], [6.913, 1.045, 17.258], [1.576, 0.528, 15.52], [4.979, 9.812, 18.849], [0.26, 4.593, 15.03], [7.447, 6.206, 17.14], [0.305, 8.297, 20.777], [7.313, 7.052, 22.369], [7.646, 6.31, 15.098], [7.315, 8.296, 20.779], [3.533, 6.849, 15.2], [7.204, 7.603, 13.58], [1.139, 6.326, 15.447], [0.149, 7.492, 15.809], [5.922, 8.414, 13.865], [9.148, 1.784, 18.393], [2.078, 7.047, 18.788], [4.764, 1.252, 12.416], [3.869, 3.24, 15.3], [9.241, 7.578, 15.226], [3.099, 5.177, 13.434], [10.369, 9.598, 12.665], [0.527, 10.065, 15.902], [8.62, 9.333, 13.988], [5.356, 2.835, 15.677], [2.42, 5.598, 18.354], [3.003, 3.811, 14.173]]}, "structure_after_r2SCAN": {"cell_angstrom": [10.5, 10.5, 28.0], "elements": "O O O O O O Si Si Si O O O Si O Si Si Si Si O O O O O Si O O O Si O O Si O O O Si O O O Si O O Si O O O O O Si Si O Si O O O O O Si O O Si O Si O Si Si Si O O Si O O O O Hf Hf O Hf Hf O O Hf O O O Hf O O O O O O O Hf O Hf O O O O O Hf Hf O O O Hf Hf Hf O Hf O Hf O O O Hf O Hf O O O O O Hf O O O O O Hf O O Hf O Hf O O O Hf O O Hf Hf O Y O O Be Be O O O O O O O Be Y Be Be Be", "tags": "11001100000011010001100001110101101101101100000100001011100001010101011112222112122221212122212121222122211211112112121221211112221211111111221211111111111111111", "positions_angstrom": [[0.682, 5.442, 12.316], [2.924, 5.633, 10.684], [2.245, 6.961, 5.993], [9.739, 0.756, 5.206], [0.255, 1.18, 10.878], [6.352, 10.211, 10.454], [4.377, 3.445, 6.774], [8.325, 4.834, 6.555], [2.793, 5.748, 6.921], [3.972, 4.904, 6.142], [1.731, 2.239, 8.844], [9.006, 8.667, 5.534], [6.195, 1.655, 13.113], [4.574, 8.18, 13.176], [6.05, 4.673, 8.782], [7.678, 0.398, 11.013], [5.438, 9.182, 6.61], [8.047, 7.608, 6.331], [8.058, 1.578, 6.977], [2.595, 2.122, 11.339], [3.994, 7.971, 10.516], [2.16, 9.079, 7.744], [0.265, 2.458, 6.783], [9.608, 6.411, 8.566], [4.755, 3.789, 8.334], [7.007, 4.085, 9.911], [2.241, 7.512, 12.433], [10.437, 10.097, 11.124], [3.973, 8.956, 5.935], [8.895, 4.116, 11.743], [6.451, 1.424, 6.855], [8.023, 1.878, 10.496], [6.06, 1.766, 14.671], [10.213, 9.863, 7.413], [10.182, 4.85, 11.136], [0.607, 3.76, 10.433], [1.187, 9.284, 5.336], [5.442, 5.991, 9.522], [3.597, 0.855, 11.412], [9.506, 5.06, 7.667], [9.648, 6.0, 10.129], [2.274, 5.915, 12.15], [5.422, 9.258, 8.254], [1.712, 4.614, 7.393], [3.032, 2.526, 6.66], [6.487, 8.022, 6.204], [5.645, 2.652, 6.143], [3.93, 6.538, 9.734], [9.346, 2.083, 6.117], [3.34, 6.514, 8.234], [2.411, 8.58, 6.208], [6.914, 4.845, 7.401], [7.404, 0.584, 12.636], [8.411, 7.38, 7.94], [0.732, 9.353, 9.916], [8.856, 9.886, 10.703], [1.286, 2.302, 10.386], [0.404, 7.352, 8.337], [8.251, 6.157, 5.618], [1.647, 2.975, 7.415], [6.047, 0.08, 6.051], [3.501, 8.461, 12.006], [5.942, 1.275, 8.388], [7.626, 3.306, 11.156], [10.173, 9.781, 5.792], [5.37, 0.031, 9.23], [8.738, 3.546, 5.633], [3.985, 0.501, 9.876], [0.667, 8.96, 8.357], [6.626, 3.066, 12.395], [2.964, 9.98, 11.983], [6.026, 4.55, 18.908], [1.715, 3.325, 14.113], [2.217, 4.594, 20.99], [9.214, 4.588, 20.996], [0.465, 0.453, 20.698], [0.47, 7.178, 22.091], [7.839, 7.718, 18.391], [3.706, 5.919, 17.062], [7.468, 5.704, 20.711], [8.766, 0.238, 17.243], [7.468, 0.454, 20.705], [5.719, 6.034, 22.522], [0.449, 3.175, 20.507], [3.966, 1.925, 22.091], [4.244, 8.682, 16.373], [2.215, 0.785, 22.508], [4.195, 1.184, 16.639], [5.714, 3.222, 22.475], [2.406, 9.789, 18.864], [2.225, 8.478, 22.454], [3.984, 8.427, 20.502], [0.461, 1.926, 22.09], [9.73, 7.095, 18.2], [3.975, 7.18, 22.09], [8.966, 4.803, 14.5], [9.221, 8.475, 22.468], [5.669, 6.182, 15.153], [2.221, 6.038, 22.514], [2.208, 3.225, 22.457], [5.72, 9.84, 20.986], [0.645, 8.4, 18.412], [9.217, 0.78, 22.516], [3.97, 0.454, 20.696], [5.725, 8.476, 22.466], [7.218, 2.924, 18.35], [5.689, 10.248, 16.35], [5.72, 4.589, 20.998], [6.367, 9.559, 14.614], [3.889, 1.211, 18.666], [1.94, 4.589, 18.842], [5.703, 5.53, 17.209], [5.712, 0.78, 22.513], [9.621, 10.548, 15.472], [2.105, 2.047, 17.983], [7.464, 1.926, 22.098], [7.39, 9.137, 17.103], [9.216, 9.839, 20.988], [0.801, 8.8, 16.387], [9.223, 6.032, 22.52], [3.974, 3.176, 20.509], [5.759, 7.226, 18.497], [3.972, 5.702, 20.706], [2.398, 2.218, 15.954], [5.634, 1.97, 18.974], [6.325, 3.676, 16.562], [9.136, 4.313, 18.874], [9.208, 3.223, 22.473], [7.462, 3.173, 20.512], [2.218, 9.844, 20.982], [9.334, 9.576, 18.823], [0.466, 5.701, 20.705], [4.003, 8.238, 18.348], [0.675, 3.63, 16.42], [0.315, 3.34, 18.418], [7.074, 1.166, 17.039], [1.724, 0.612, 15.264], [5.121, 9.951, 18.565], [0.395, 4.671, 14.778], [7.587, 6.314, 16.898], [0.464, 8.425, 20.505], [7.472, 7.18, 22.097], [7.765, 6.32, 14.869], [7.474, 8.424, 20.507], [3.63, 6.963, 15.048], [7.31, 7.597, 13.345], [1.261, 6.396, 15.251], [0.264, 7.556, 15.598], [6.033, 8.392, 13.678], [9.33, 1.895, 18.146], [2.214, 7.185, 18.535], [4.827, 1.235, 12.362], [4.002, 3.361, 15.11], [9.347, 7.597, 15.028], [3.198, 5.288, 13.312], [10.474, 9.606, 12.623], [0.645, 10.158, 15.6], [8.671, 9.341, 13.856], [5.442, 2.893, 15.544], [2.553, 5.743, 18.107], [3.131, 3.906, 13.994]]}, "run_times": ["melt and quench of 2 cells with the learned potential PET-MAD, 64 runs (161 atoms): 2,073 to 7,025 s each on 4 vCPUs (AMD EPYC, Intel Xeon).", "r²SCAN relaxation, 128 runs (161 atoms): 112 to 794 s each on 16 vCPUs (AMD EPYC, Intel Xeon).", "HSE06 single point, 4 runs (161 atoms): 350 to 705 s each on 16 vCPUs (AMD EPYC, Intel Xeon)."]}